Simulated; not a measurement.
{"material": "amorphous Y₀.₉Hf₀.₁O₁.₁₃N₀.₂₈ on GaN", "family": "amorphous insulators on GaN and silicon carbide", "design": {"channel": "GaN", "host": "Y", "guest": "Hf", "share": 0.1, "nitrogen": 0.2}, "what": "one cell of amorphous Y₀.₉Hf₀.₁O₁.₁₃N₀.₂₈", "formula": "Hf4Y37N11O47", "method": "Quenched from the melt with the learned potential PET-MAD, which also gave the vibrations, and relaxed with its cell in r²SCAN (our DFT code). The gap with vibrations is from one snapshot, so its difference from the gap at rest is noisy. A gap is at Γ. It passes over one filled level for every 20 anions, and up to as many empty ones that are spread over fewer than ten atoms. The optical permittivity is from r²SCAN in VASP.", "check_against_measurements": {"summary": "Barriers for holes were compared with 18 photoemission values from three groups, mostly of simple oxides on GaN. A change of insulator within one group's values was 0.63 eV off, against 1.03 eV for predicting no change, but among the metal oxides alone it was hardly better than predicting no change. Barriers for electrons failed the same check (1.6 eV off, no better than no change), and oxynitrides, the interface's own dipole and the other properties are unchecked.", "properties": {"barrier for holes": {"bar": "missed, with an error in a change of 0.63 eV, where 0.5 was allowed and predicting no change gives 1.03", "least_change_taken_as_resolved": "0.65 eV"}}, "failed": {"barrier for electrons": "an error in a change of 1.63 eV, against a bar of 0.50 and 1.60 for predicting no change"}}, "known_limit": "Against 12 measured cases on GaN and SiC, ten of this method's conduction edges were within about 0.8 eV, as often high as low. MgO's was about 3 eV too low, and that of an oxide of Al and Ti 1.5 eV too high. So a change in the barrier for electrons between insulators was no better than predicting none.", "caveats": ["By our own rule, a cell is partly crystallised if its cations' strongest Bragg peak is over half a perfect crystal's. Glassy ones have 0.15 to 0.4 of it, and some lie between.", "The hybrid's gaps of these glasses can miss those of real films by about 2 eV either way. Silica's is 9.9 eV against a measured 8.9 (Afanas'ev and Stesmans, 2000), and MgO's barriers on GaN are 2.3 eV for holes and 0.1 for electrons, against a measured 1.2 and 2.8 (Supardan and colleagues, 2019)."], "quench_ps": 13.8, "partly_crystallised": false, "density_g_cm3": 5.223, "optical_permittivity_zz": 4.243, "gap_ev": {"r2scan": 2.75, "hse06": 3.553, "dielectric_dependent_pbe0": 4.168, "dielectric_dependent_pbe0_with_vibrations": 3.848}, "cations": {"Hf": {"anions_around": 5.25, "median_bond_angstrom": 2.064}, "Y": {"anions_around": 5.622, "median_bond_angstrom": 2.284}}, "largest_force_left_ev_angstrom": 0.049, "structure_from_learned_potential": {"lattice_angstrom": [[11.636, 0.0, 0.0], [0.0, 11.636, 0.0], [0.0, 0.0, 11.636]], "sites_fractional": [["Hf", 0.2619, 0.5849, 0.4372], ["Y", 0.5165, 0.2366, 0.2298], ["Hf", 0.9022, 0.3828, 0.7542], ["Y", 0.2671, 0.8508, 0.6281], ["Y", 0.0355, 0.7602, 0.3858], ["O", 0.9423, 0.2782, 0.6129], ["O", 0.9837, 0.8993, 0.0119], ["Y", 0.4982, 0.2377, 0.9725], ["O", 0.242, 0.5941, 0.9317], ["O", 0.9229, 0.6898, 0.569], ["O", 0.4345, 0.1728, 0.3959], ["N", 0.0795, 0.1253, 0.0368], ["O", 0.377, 0.5436, 0.1124], ["Y", 0.9994, 0.5179, 0.2346], ["O", 0.3951, 0.2923, 0.6553], ["O", 0.8752, 0.4699, 0.9167], ["O", 0.3754, 0.4477, 0.3677], ["O", 0.325, 0.9672, 0.4886], ["Y", 0.0596, 0.3503, 0.4827], ["N", 0.9666, 0.9826, 0.755], ["Y", 0.7778, 0.3175, 0.9999], ["O", 0.4213, 0.7774, 0.1792], ["Hf", 0.4014, 0.5326, 0.9395], ["O", 0.8655, 0.3805, 0.1753], ["Y", 0.3544, 0.1221, 0.7422], ["N", 0.5506, 0.8771, 0.9838], ["Y", 0.5751, 0.0595, 0.5212], ["Y", 0.8514, 0.8684, 0.6455], ["O", 0.613, 0.3212, 0.0876], ["O", 0.125, 0.3831, 0.0696], ["O", 0.4291, 0.8095, 0.7059], ["O", 0.0962, 0.8068, 0.2194], ["O", 0.2347, 0.8673, 0.0182], ["Y", 0.0597, 0.1423, 0.7036], ["N", 0.6874, 0.7389, 0.7032], ["Y", 0.2305, 0.6954, 0.1212], ["Y", 0.9306, 0.0781, 0.4526], ["Y", 0.1252, 0.9707, 0.1461], ["O", 0.85, 0.1954, 0.3379], ["O", 0.1108, 0.1576, 0.5161], ["Y", 0.0814, 0.627, 0.6435], ["O", 0.7278, 0.0121, 0.872], ["O", 0.5653, 0.4989, 0.5407], ["Y", 0.3975, 0.9563, 0.0636], ["Y", 0.7362, 0.6109, 0.851], ["Y", 0.1157, 0.893, 0.8634], ["Y", 0.7354, 0.1419, 0.7289], ["O", 0.3731, 0.3678, 0.9084], ["Y", 0.9188, 0.0661, 0.9351], ["O", 0.1966, 0.2447, 0.79], ["N", 0.1809, 0.7248, 0.5072], ["Y", 0.7363, 0.8377, 0.3656], ["O", 0.3642, 0.1057, 0.9283], ["O", 0.5703, 0.9215, 0.3884], ["O", 0.3563, 0.2662, 0.135], ["O", 0.1459, 0.7563, 0.7521], ["O", 0.7331, 0.8571, 0.1811], ["Y", 0.5105, 0.6634, 0.6325], ["Y", 0.9054, 0.7632, 0.113], ["Y", 0.5827, 0.3878, 0.712], ["N", 0.6159, 0.37, 0.3384], ["N", 0.7585, 0.4707, 0.7048], ["O", 0.6331, 0.2704, 0.8496], ["O", 0.6192, 0.2443, 0.5904], ["O", 0.7699, 0.7031, 0.005], ["Y", 0.2475, 0.0983, 0.3856], ["Y", 0.4756, 0.3282, 0.4866], ["Y", 0.6864, 0.9996, 0.0605], ["Y", 0.4031, 0.8542, 0.351], ["O", 0.6748, 0.6692, 0.4085], ["N", 0.7581, 0.0212, 0.5676], ["O", 0.3018, 0.9887, 0.2386], ["O", 0.0605, 0.4686, 0.7603], ["N", 0.8815, 0.2325, 0.8369], ["O", 0.5253, 0.0465, 0.703], ["O", 0.9111, 0.8938, 0.4356], ["O", 0.5365, 0.092, 0.1107], ["O", 0.097, 0.3375, 0.2999], ["Y", 0.5398, 0.5518, 0.3555], ["Y", 0.2191, 0.2346, 0.9827], ["Hf", 0.7856, 0.35, 0.3257], ["Y", 0.2658, 0.4165, 0.2104], ["N", 0.189, 0.474, 0.5553], ["O", 0.0342, 0.6266, 0.0793], ["O", 0.9021, 0.6718, 0.2853], ["O", 0.0646, 0.0755, 0.2975], ["N", 0.1757, 0.5824, 0.2861], ["O", 0.888, 0.4509, 0.4223], ["Y", 0.9927, 0.217, 0.1841], ["Y", 0.2684, 0.4102, 0.722], ["O", 0.8218, 0.147, 0.0794], ["Y", 0.5915, 0.7293, 0.0789], ["Y", 0.5834, 0.8889, 0.7961], ["Y", 0.777, 0.5745, 0.5412], ["Y", 0.068, 0.509, 0.9469], ["O", 0.2134, 0.003, 0.7318], ["O", 0.4303, 0.528, 0.7489], ["O", 0.565, 0.5956, 0.9391], ["O", 0.4197, 0.6793, 0.4492]]}, "structure_after_r2scan": {"lattice_angstrom": [[11.156, -0.13, -0.33], [-0.13, 11.935, 0.16], [-0.33, 0.16, 11.738]], "sites_fractional": [["Hf", 0.2753, 0.5713, 0.4385], ["Y", 0.5051, 0.227, 0.2537], ["Hf", 0.898, 0.4049, 0.7499], ["Y", 0.2744, 0.8498, 0.6281], ["Y", 0.0318, 0.7393, 0.3962], ["O", 0.9379, 0.3456, 0.595], ["O", 0.9671, 0.9081, 0.0095], ["Y", 0.5089, 0.2449, 0.9996], ["O", 0.2688, 0.5503, 0.0622], ["O", 0.9463, 0.6184, 0.5224], ["O", 0.4427, 0.1711, 0.418], ["N", 0.088, 0.1214, 0.0407], ["O", 0.5088, 0.5691, 0.1138], ["Y", 0.9697, 0.5314, 0.2172], ["O", 0.3995, 0.2917, 0.6714], ["O", 0.8859, 0.4793, 0.9105], ["O", 0.3819, 0.4414, 0.3524], ["O", 0.324, 0.969, 0.4884], ["Y", 0.0636, 0.3545, 0.4577], ["N", 0.9803, 0.0054, 0.7567], ["Y", 0.7969, 0.3202, 0.9847], ["O", 0.409, 0.7924, 0.1831], ["Hf", 0.4112, 0.5334, 0.9535], ["O", 0.8846, 0.3767, 0.1486], ["Y", 0.3581, 0.1265, 0.7546], ["N", 0.5408, 0.8867, 0.9827], ["Y", 0.5536, 0.0299, 0.5191], ["Y", 0.854, 0.8957, 0.6489], ["O", 0.6464, 0.3062, 0.1326], ["O", 0.1131, 0.3674, 0.0618], ["O", 0.4568, 0.8079, 0.6614], ["O", 0.0858, 0.803, 0.2297], ["O", 0.2218, 0.8636, 0.0253], ["Y", 0.0266, 0.1744, 0.6921], ["N", 0.7133, 0.7754, 0.7152], ["Y", 0.2186, 0.7066, 0.1408], ["Y", 0.9123, 0.0675, 0.4327], ["Y", 0.1153, 0.9668, 0.1472], ["O", 0.8347, 0.1869, 0.3134], ["O", 0.0757, 0.1604, 0.5101], ["Y", 0.0968, 0.6135, 0.6413], ["O", 0.7229, 0.0231, 0.8753], ["O", 0.4813, 0.5089, 0.5969], ["Y", 0.3916, 0.9612, 0.0691], ["Y", 0.7477, 0.6279, 0.8391], ["Y", 0.1161, 0.8955, 0.8553], ["Y", 0.7091, 0.1586, 0.725], ["O", 0.3993, 0.3766, 0.9065], ["Y", 0.9201, 0.0717, 0.9239], ["O", 0.1902, 0.2374, 0.7862], ["N", 0.2047, 0.7158, 0.5012], ["Y", 0.7407, 0.7983, 0.365], ["O", 0.3723, 0.121, 0.9406], ["O", 0.5719, 0.8797, 0.4166], ["O", 0.3671, 0.2828, 0.1322], ["O", 0.1105, 0.7697, 0.7312], ["O", 0.7276, 0.8578, 0.1836], ["Y", 0.5605, 0.6808, 0.5859], ["Y", 0.897, 0.77, 0.1057], ["Y", 0.5735, 0.4125, 0.7427], ["N", 0.6306, 0.3838, 0.3649], ["N", 0.7529, 0.4992, 0.6952], ["O", 0.6344, 0.2795, 0.8718], ["O", 0.6331, 0.2921, 0.617], ["O", 0.7508, 0.6963, 0.0092], ["Y", 0.23, 0.1043, 0.3825], ["Y", 0.4794, 0.34, 0.5053], ["Y", 0.6894, 0.0073, 0.0633], ["Y", 0.3854, 0.844, 0.3587], ["O", 0.6733, 0.6365, 0.4313], ["N", 0.7579, 0.0466, 0.5679], ["O", 0.2973, 0.0, 0.2427], ["O", 0.0689, 0.47, 0.7669], ["N", 0.8835, 0.2449, 0.8183], ["O", 0.5274, 0.0535, 0.7002], ["O", 0.9027, 0.874, 0.4534], ["O", 0.5399, 0.0928, 0.1327], ["O", 0.1511, 0.28, 0.3056], ["Y", 0.5358, 0.5453, 0.3065], ["Y", 0.2171, 0.2349, 0.9787], ["Hf", 0.7677, 0.3322, 0.2728], ["Y", 0.2501, 0.4119, 0.2058], ["N", 0.1984, 0.4634, 0.553], ["O", 0.0314, 0.6387, 0.0654], ["O", 0.8749, 0.6772, 0.2753], ["O", 0.0486, 0.058, 0.2935], ["N", 0.1554, 0.561, 0.2976], ["O", 0.8986, 0.4269, 0.3636], ["Y", 0.0018, 0.2131, 0.176], ["Y", 0.2657, 0.4064, 0.7266], ["O", 0.8306, 0.1519, 0.0656], ["Y", 0.5869, 0.7432, 0.0884], ["Y", 0.5846, 0.8933, 0.7981], ["Y", 0.7918, 0.4968, 0.5047], ["Y", 0.0956, 0.5173, 0.9484], ["O", 0.2545, 0.9748, 0.7567], ["O", 0.2785, 0.5631, 0.8352], ["O", 0.5588, 0.5673, 0.8618], ["O", 0.4311, 0.6667, 0.4063]]}, "run_times": ["r²SCAN and HSE06 on the channel's crystal in our DFT code (4 atoms): 11 s on 16 vCPUs (Intel Xeon).", "melt, quench and vibrations of the glass with PET-MAD, 6 runs (99 atoms): 1,020 to 1,263 s each on 4 vCPUs (Intel Xeon).", "r²SCAN relaxation of the glass in our DFT code, 6 runs (99 atoms): 107 to 675 s each on 16 vCPUs (AMD EPYC, Intel Xeon).", "levels of the glass in our DFT code, once with HSE06 and twice with dielectric-dependent PBE0, 6 runs (99 atoms): 338 to 445 s each on 16 vCPUs (AMD EPYC, Intel Xeon).", "melt and quench of the insulator on the channel with PET-MAD, 10 runs (282 atoms): 803 to 6,969 s each on 16 vCPUs (AMD EPYC, Intel Xeon).", "r²SCAN relaxation of the stack in our DFT code, 10 runs (372 atoms): 495 to 2,104 s each on 16 vCPUs (AMD EPYC, Intel Xeon)."]}